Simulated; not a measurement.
{"formula": "Y3TaO7", "space_group": "C222_1", "property": "Pockels effect", "method": {"name": "r²SCAN perturbation theory for χ⁽²⁾, the Raman tensors, the Born charges and the vibrations at Γ, in a clamped cell at 0 K and at low optical frequency", "program": "The DFT code, with our own scripts for combining those by Veithen, Gonze and Ghosez's formula", "known_error": "In our tests on ten bulk crystals with gaps over 1.5 eV in r²SCAN, a main entry was typically 16% from the measured one and 0.6 to 1.3 times it, but three or four times off against films of AlN and GaN, and other entries were rougher."}, "notes": ["r is in Voigt's notation, with x, y and z along a, b and c. Symmetry gives the entries that aren't listed, and all change sign in the inverted crystal.", "Each largest value is over all polarisations of the light and directions of the field. The field's sense, which isn't given, is the one that makes r positive, and its parts' signs follow that.", "A field E changes the refractive index n by −n³rE/2.", "The values leave out spin–orbit coupling.", "The remaining notes are on the crystal's structure and ground state.", "In a wide-gap oxide of Ti, V, Nb, Ta, Mo or W, the gap in r²SCAN is typically 0 to 15% below the measured edge of absorption, by our tests."], "values": {"largest_r_pm_per_V": 0.72, "largest_n3r_pm_per_V": 6.09, "largest_n3r_over_the_permittivity_along_the_field_pm_per_V": 0.26, "of_the_largest_r": {"light_polarised": "at θ = 45° from z and φ = 90° from x", "field": "along a", "electrons_part_pm_per_V": 0.04, "ions_part_pm_per_V": 0.68, "clamped_permittivity_along_the_field": 23.8, "vibrations_that_give_most": [{"frequency_cm-1": 146, "part_pm_per_V": 0.46, "kinetic_energy": "73% on Y and 17% on O"}, {"frequency_cm-1": 188, "part_pm_per_V": 0.4, "kinetic_energy": "55% on Y, 26% on O and 19% on Ta"}, {"frequency_cm-1": 359, "part_pm_per_V": -0.3, "kinetic_energy": "99% on O"}]}, "r_pm_per_V": {"r41": 0.72, "r63": -0.59, "r52": -0.02}, "electrons_parts_pm_per_V": {"r41": 0.04, "r63": 0.03, "r52": 0.04}, "ions_parts_pm_per_V": {"r41": 0.68, "r63": -0.62, "r52": -0.05}, "refractive_indices_for_light_polarised": {"along a": 2.059, "along b": 2.059, "along c": 2.023}}, "structure": {"cell": {"a": 7.506, "b": 10.491, "c": 7.431}, "sites": [["Y", "4a", -0.0327, 0, 0], ["Y", "8c", 0.2328, 0.2675, 0.2579], ["Ta", "4a", 0.4982, 0, 0], ["O", "4b", 0, 0.1396, 0.25], ["O", "4b", 0, 0.4331, 0.25], ["O", "4b", 0, 0.8711, 0.25], ["O", "8c", 0.1803, 0.3717, 0.5423], ["O", "8c", 0.2046, 0.3772, 0.9755]], "relaxed_in": "r²SCAN", "starting_structure": "a measured one from the Crystallography Open Database"}, "ground_state": {"method": "r²SCAN", "program": "dft", "energy_above_hull_meV_per_atom": 0, "magnetic_order": "none"}, "notes_on_the_results": {"notes": ["The electrons' response keeps r²SCAN's own gap, which is about 4.1 eV on its k-mesh, though a mesh can miss the band edges. The cell is clamped, as above its acoustic resonances, so the part that a piezoelectric strain adds is left out.", "The product n³r is largest for about the same light and field as r.", "The ratio of n³r to the clamped permittivity along the field is largest for about the same light and field as r."]}, "run_times": {"this_property": ["r²SCAN DFPT Raman tensors and χ⁽²⁾ with their ground state (22 atoms, 3×3×3 k-mesh, 4×4×4 k-mesh for the field's response in a reduced basis): 17 min on 16 vCPUs (AMD EPYC).", "r²SCAN DFPT Γ-point phonons, permittivity and Born charges with their ground state (22 atoms, 36 k-points, 144-point k-mesh for the field's response in a reduced basis): 5.0 min on 16 vCPUs (AMD EPYC).", "Together these used 5.8 vCPU-hours."]}}